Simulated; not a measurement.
{"formula": "IrAsP", "space_group": "P2_1/c", "property": "Mössbauer parameters", "of": {"nucleus": "193Ir"}, "method": {"name": "r²SCAN", "program": "dft", "known_error": "These runs use's own PAW data, which differ from the ground state's."}, "notes": ["Spin–orbit coupling is left out, which can move the gradients at and beside Ir. In our tests it moved some heavy elements' by next to nothing, and Bi's in Bi₂Se₃ by over half."], "structure": {"cell": {"a": 5.946, "b": 5.946, "c": 6.011, "beta": 111.64}, "sites": [["Ir", "4e", 0.2178, 0.0091, 0.2059], ["As", "4e", 0.3425, 0.6208, 0.1338], ["P", "4e", 0.1586, 0.1286, 0.8184]], "relaxed_in": "r²SCAN", "starting_structure": "a calculated one, made by putting other elements into a structure from the Materials Project or the Crystallography Open Database and relaxing it with the learned potential PET-OMat"}, "values": {"sites": {"Ir": {"isomer_shift_mm_per_s": 0.13, "quadrupole_splitting_mm_per_s": 3.03, "Vzz_1e21_V_per_m2": 18.2, "asymmetry": 0.71, "Vzz_axis": "at 86° to its shortest bond (to P)"}}}, "ground_state": {"method": "r²SCAN", "program": "dft", "energy_above_hull_meV_per_atom": 0, "magnetic_order": "none"}, "notes_on_the_results": {"notes": ["The parameters are for atoms at rest. Velocities are for the γ ray of 73 keV. The splitting has the sign of eQVzz, for the ground level's tabulated quadrupole moment Q of +751 mb (Stone, IAEA, INDC(NDS)-0833, 2021).", "By Löwdin's projections in the DFT code, Ir's d orbitals hold 7.94 electrons, and dxy + dx²−y² − (dxz + dyz)/2 − dz² is +0.09, with z along the axis of Vzz. These counts move charge from anions to cations, so they compare only between sites with like neighbours, and to about 0.03 electron. A positive imbalance makes Vzz more positive, but uneven p orbitals, which aren't counted, often outweigh it.", "The isomer shift is against Ir metal, from the density at the nucleus by a straight line that is fitted to the measured shifts of 7 sites. So few sites make the known error itself unsure, and five of them are complex ions, which we calculated in salts of our own choice.", "The remaining notes are on the crystal's structure and ground state.", "At its size, the gap in r²SCAN is typically 20 to 40% too narrow, by our tests, and can be under half the real one."]}, "run_times": {"this_property": ["r²SCAN single point with electric field gradients (12 atoms, 192 k-points): 28 s on 4 vCPUs (Intel Xeon).", "r²SCAN single point (12 atoms, 192 k-points): 18 s on 4 vCPUs (AMD EPYC).", "Together these used 3.1 vCPU-minutes."]}}